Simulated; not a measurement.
{"formula": "Dy2O2S", "space_group": "P-3m1", "property": "electronic permittivity and Born charges", "method": {"name": "HSE06 perturbation theory, with the ions held, on the structure from r²SCAN", "program": "our DFT code", "known_error": "In our tests of HSE06 on 19 crystals without moments, the electronic permittivity was typically 2% from the measured one, and at worst 35% too low, but no tested crystal had 4f in the core."}, "notes": ["The indices and the reflectance, at normal incidence, hold well below the gap and above the vibrations, and the polarisability is by Clausius and Mossotti's relation. A single permittivity is a mean over directions, and the single index and the reflectance follow from the mean electronic permittivity. The principal indices are listed lowest first, and the birefringence is their spread.", "Tensors have x along a and y in the plane of a and b, and a Born tensor is that of the atom at its site's listed position, with a row for each direction of the field.", "The structure's stability wasn't tested in HSE06.", "The remaining notes are on the crystal's structure and ground state.", "Dy is calculated as trivalent, with its 4f electrons held in the core, so their moment and levels are left out. Its PAW file is pslibrary's, regenerated with an added f projector that was set by agreement with VASP.", "The gap in r²SCAN is usually too narrow, but the 4f levels that are left out, above all Pr's and Tb's, can really lie inside a wide gap, and make the real one narrower still."], "caution": "The crystal's structure or ground state is in some doubt; see the notes after the results.", "values": {"electronic_permittivity": 4.59, "refractive_index": 2.14, "principal_refractive_indices": [2.136, 2.145, 2.145], "birefringence": 0.01, "reflectance_below_the_gap": 0.132, "electronic_polarisability_Å3_per_formula_unit": 10.6, "electronic_permittivity_tensor": [[4.6, 0, 0], [0, 4.6, 0], [0, 0, 4.56]], "born_charges_e": [{"site": "Dy", "mean": 3.76, "tensor": [[3.71, 0, 0], [0, 3.71, 0], [0, 0, 3.87]]}, {"site": "O", "mean": -2.66, "tensor": [[-2.62, 0, 0], [0, -2.62, 0], [0, 0, -2.73]]}, {"site": "S", "mean": -2.22, "tensor": [[-2.18, 0, 0], [0, -2.18, 0], [0, 0, -2.28]]}]}, "structure": {"cell": {"a": 3.786, "c": 6.583}, "sites": [["Dy", "2d", "1/3", "2/3", 0.283], ["O", "2d", "1/3", "2/3", 0.6289], ["S", "1a", 0, 0, 0]], "relaxed_in": "r²SCAN", "starting_structure": "a calculated one from the Materials Project"}, "ground_state": {"method": "r²SCAN", "program": "our DFT code", "energy_above_hull_meV_per_atom": 0, "magnetic_order_without_4f_moments": "none"}, "notes_on_the_results": {"notes": ["The field's first k-mesh was too coarse, so HSE06's response is from a finer one.", "The remaining notes are on the crystal's structure and ground state.", "Learned potentials relaxed some other structures of this formula and put them higher, and DFT didn't calculate them, so one may still be lower."]}, "run_times": {"this_property": ["Our DFT code, HSE06 single point (5 atoms, 36 k-points): 15 s on 16 vCPUs (Intel Xeon).", "Our DFT code, HSE06 DFPT permittivity and Born charges with their ground state, 2 runs (5 atoms): 78 s (36 k-points) and 6.0 min (144 k-points, 144-point k-mesh for the field's response in a reduced basis, 400-point k-mesh for the sum of the electric susceptibility, 32-point k-mesh for the exact exchange in that response) on 16 vCPUs.", "Together these used 2.0 vCPU-hours."]}}